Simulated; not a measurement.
{"formula": "Sc2MoNi9", "space_group": "P4/mmm", "property": "plasma frequency and Fermi velocity", "method": {"name": "r²SCAN", "program": "The DFT code and BoltzTraP2 26.3.1", "known_error": "In our tests on 28 metals, its plasma frequencies missed the measured ones by 13% in the median and were mostly too high, most of all in the magnets Fe and FeSn, at 1.7 and 2.6 times the measured."}, "notes": ["BoltzTraP2 interpolated the bands from 2223 irreducible k-points. The sums over the Fermi surface are at 300 K, without spin–orbit coupling. The plasma frequency is Drude's, unscreened. All electrons are taken to have one mean free path λ, which isn't calculated. Correlations that make electrons heavier are left out."], "values": {"plasma_frequency_eV": 2.06, "rms_fermi_velocity_1e5_m_per_s": 2.49, "resistivity_times_mean_free_path_1e-16_ohm_m2": 37.5, "lowest_plasma_frequency_eV": 1.0, "highest_plasma_frequency_eV": 2.43, "resistivity_times_mean_free_path_along_best_axis_1e-16_ohm_m2": 26.6, "resistivity_times_mean_free_path_along_worst_axis_1e-16_ohm_m2": 210}, "structure": {"cell": {"a": 3.637, "c": 10.97}, "sites": [["Sc", "2g", 0, 0, 0.336], ["Mo", "1a", 0, 0, 0], ["Ni", "1c", 0.5, 0.5, 0], ["Ni", "2e", 0, 0.5, 0.5], ["Ni", "2h", 0.5, 0.5, 0.3277], ["Ni", "4i", 0, 0.5, 0.1569]], "relaxed_in": "r²SCAN", "starting_structure": "a calculated one from the Alexandria database"}, "ground_state": {"method": "r²SCAN", "program": "dft", "energy_above_hull_meV_per_atom": 27, "magnetic_order": "none"}, "notes_on_the_results": {"notes": ["The plasma frequency is 2.43 eV in the ab plane and 1.00 along c, with a root mean square of 2.06. On their own k-mesh, these sums have 0.32 states per eV and atom at the Fermi level.", "The resistivity times λ is 26.6 × 10⁻¹⁶ Ω m² in the ab plane and 210 along c, with a harmonic mean of 37.5."]}, "run_times": {"this_property": ["r²SCAN single point with band energies (12 atoms, 324 k-points, bands at 60 k-points): 20 s on 4 vCPUs (AMD EPYC).", "r²SCAN single point with band energies, 11 runs (12 atoms, 324 k-points): from 14 s (bands at 140 k-points) to 26 s (bands at 741 k-points) on 16 vCPUs (AMD EPYC), summing to 3.5 min.", "BoltzTraP2, band interpolation and Boltzmann transport, 5 runs (12 atoms): from 4 s (8 bands, 60 irreducible k-points) to 34 s (9 bands, 2,223 irreducible k-points) on 4 vCPUs (Intel Xeon), summing to 55 s.", "Together these used 61 vCPU-minutes."]}}